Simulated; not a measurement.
{"formula": "Ca3Cu2Zn2As4", "space_group": "P-3m1", "property": "point defect", "of": {"defect": "La on Ca's site", "site": ["Ca", "1a", 0, 0, 0]}, "method": {"name": "r²SCAN supercell at one k-point, searched from several starting structures in PBEsol, corrected for its size, and set against HSE06's band edges", "program": "VASP 6.6.1, with our DFT code for the band edges and the permittivity, and pydefect 0.10.1 for the correction"}, "caution": "Some of these results are doubtful; see the notes after them.", "structure": {"cell": {"a": 4.155, "c": 14.911}, "sites": [["Ca", "1a", 0, 0, 0], ["Ca", "2c", 0, 0, 0.2661], ["Cu", "2d", "1/3", "2/3", 0.1347], ["Zn", "2d", "1/3", "2/3", 0.5616], ["As", "2d", "1/3", "2/3", 0.3876], ["As", "2d", "1/3", "2/3", 0.8669]], "relaxed_in": "r²SCAN", "starting_structure": "a calculated one from the Open Quantum Materials Database"}, "values": {"host_band_gap_eV": 0.67, "stable_charges": [1, 0], "transition_levels": [{"charges": "+1/0", "above_valence_band_eV": 0.35, "below_conduction_band_eV": 0.32}], "formation_energy_with_fermi_level_at_valence_band_top_eV": {"+1": 0.57, "0": 0.92, "-2": 3.02}, "formation_energy_with_fermi_level_in_mid_gap_eV": 0.9, "growth_for_these_energies": {"favours_the_defect": "most", "chemical_potentials_from_elements_at_0_K_eV": {"La": -3.08, "Ca": -2.24}, "in_equilibrium_with": ["elemental Cu", "solid Ca₂CuZn₂As₃ (structure by analogy)", "solid LaAs from the Materials Project"]}, "unpaired_electrons": {"+1": 0, "0": 1}, "capture_of_a_carrier": {"charge_before": 0, "captures": "hole", "zero_phonon_line_eV": 0.35, "relaxation_energy_eV": 0.11, "mean_phonon_energy_meV": null, "huang_rhys_factor": null, "classical_barrier_to_nonradiative_capture_eV": null, "emission_peak_if_radiative_eV": 0.23, "emission_width_at_300_K_eV": 0.18}}, "ground_state": {"method": "r²SCAN", "program": "our DFT code", "energy_above_hull_meV_per_atom": 0, "magnetic_order": "none"}, "notes_on_the_results": {"notes": ["Charges from +1 to −3 were calculated, in a supercell of 77 atoms whose images lie 11.0 Å apart. There, at one mean-value k-point, away from Γ, VASP relaxed 19 defect structures with PBEsol, and then, with r²SCAN, the best at each charge that the defect held. A relaxation stops, often at its first step in the second functional, once it is predicted to gain under 4 meV more in the first or 8 meV in the second, and that gain is counted. One that runs out of steps may have up to 50 meV left. The size correction (after Kumagai and Oba) uses a static permittivity of 17 to 21 by axis, from our DFT code's perturbation theory with r²SCAN. That functional gives this crystal a direct gap of only 0.21 eV, so the permittivity is a rough one, from a coarse k-mesh that avoids the points of high symmetry. Of two sites it is on the one that is lowest at a charge of +1, by 0.02 eV in PBEsol. Its other charges were started only there, and on another site its levels may differ.", "Aligned by the mean electrostatic potential, HSE06's valence-band top lies 0.24 eV below r²SCAN's, and its conduction-band bottom 0.21 eV above r²SCAN's, whose gap is 0.21 eV with the supercell's settings. Unless it is said below, a deep level stays put while those edges move, so its depth changes by that edge's shift.", "No negative state was found to be stable in the gap (though the crossing (0/−1) lies only 0.36 eV inside the conduction band).", "At a charge of +1, it has 6 As at 3.11 Å and 6 Cu at 3.15 Å, where Ca had 6 As at 3.11 Å and 6 Cu at 3.13 Å. At a charge of 0, with one unpaired electron, it has 6 Cu at 3.11 to 3.17 Å, 6 As at 3.13 to 3.16 Å and 8 Ca at 4.00 to 4.17 Å, where Ca had 6 As at 3.11 Å, 6 Cu at 3.13 Å and 8 Ca at 3.97 to 4.15 Å.", "At a charge of 0 the defect can capture a hole from the valence-band top, which frees 0.35 eV. The atoms then move, by 1.5 amu^½ Å in mass-weighted distance, and give 0.11 eV to phonons, so the emission peaks at 0.23 eV. Of that relaxation, 0.05 eV is the correction for the cell's size, mostly for the ions' polarisation beyond it. The motion and its forces are only those within the cell. They relax too little within the cell for the phonons' energy to be told from noise, but by a classical estimate the band is 0.18 eV wide at half its height at 300 K. As it came, that energy is 22 meV, for a Huang–Rhys factor of 5.3, which is only for information. The two states' parabolas cross 0.12 eV up, which is the classical barrier to capture without light. Any error in HSE06's gap passes into these energies. With so little relaxation the barrier can't be told from noise either. In our tests in GaN, this method's emission peaks were 0.15 to 0.9 eV too low.", "Where La has a partly filled d or f shell, its levels are less sure, since r²SCAN misplaces such a shell. At a charge of −1 the extra electrons spread widely from each of the search's usual starting structures that settled in PBEsol, whose conduction band lies too low. A DX centre isn't ruled out.", "These numbers aren't settled, and are only for information. With the Fermi level at the valence-band top, the formation energy came out at 1.95 eV at a charge of −1.", "With the Fermi level at the valence-band top, the formation energy is 4.29 eV at a charge of −3. By these runs that charge is never stable, and in a larger cell the defect may not keep it.", "At a charge of −2, where it isn't stable, the last carriers may be the band's own, which only so small a cell holds near the defect. Only the nearest neighbours are listed, so longer bonds may be left out.", "The remaining notes are on the crystal's structure and ground state.", "In r²SCAN, a gap as narrow as this crystal's is often half the real one, or less."], "on_the_method": {"known_error": "Twenty donors' levels were 0.15 eV from measured ones on average, but the seven deeper than 0.1 eV were 0.4 off and the worst 1.4; formation energies were 0.5 eV off for Schottky and Frenkel pairs, nearly all in halides, and a like calculation of neutral oxygen vacancies was 0.8 eV off."}}, "run_times": {"this_property": ["Our DFT code, r²SCAN single point (11 atoms, 72 k-points): 8 s on 4 vCPUs (AMD EPYC).", "Our DFT code, HSE06 single point with band energies, 3 runs (11 atoms, 98 k-points): from 69 s (bands at 1 k-point) to 2.2 min (bands at 4 k-points) on 16 vCPUs (AMD EPYC), summing to 4.7 min.", "Our DFT code, r²SCAN single point with band energies (11 atoms, 98 k-points, bands at 4 k-points): 7 s on 4 vCPUs (AMD EPYC).", "Our DFT code, r²SCAN DFPT permittivity and Born charges with their ground state (11 atoms, 54 k-points): 3.0 min on 16 vCPUs (AMD EPYC).", "Our DFT code, r²SCAN DFPT Γ-point phonons with their ground state (11 atoms, 54 k-points): 8.1 min on 16 vCPUs (AMD EPYC).", "pydefect, finite-size charge corrections, 24 runs: 2 to 4 s each on 4 vCPUs (AMD EPYC), summing to 58 s.", "Its runs, timed or not, include those on the perfect crystal, and any on an element, but not those behind its hull of competing phases."]}}